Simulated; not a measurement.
{"step": "SiFI2* → SiFI* + I*", "face": "Mo₅Si₃(110)", "about": "Part of a network of reactions for the thermal atomic layer deposition of Mo5Si3 on itself. The slab was cut from the crystal at rev-vdW-DF2's lattice (a = 9.661, c = 4.905 Å), and is 6.8 Å thick, with its lowest 39% of atoms held and Si outermost. In rev-vdW-DF2 it had the lowest surface energy of 18 endings of 3 low-index faces that aren't polar, each in its smallest cell, at chemical potentials midway between those of the film's equilibria with its two neighbouring solids. In rev-vdW-DF2's tests of this slab with Cl, CO and an adatom, a finer k-mesh than the energies' moved an energy of adsorption by up to 0.01 eV (0.7%), a wider cell (where the site was the same) by 0.010 eV (0.5%), and more held layers by 0.11 eV (5.8%), where the percentages are of those energies' mean size.", "method": "Plane-wave PAW DFT in our DFT code. rev-vdW-DF2 made the structures and vibrations, from starts that learned potentials proposed, and r²SCAN+rVV10, optB88-vdW and RPBE are single points on those structures. optB88-vdW is close kin to rev-vdW-DF2, so their agreement shows little, and RPBE has no dispersion, so it binds large fragments too weakly. A star marks what is adsorbed. Each fragment is alone in its cell on a clean face, where a film that grows is crowded and rough. Energies are electronic, with no zero-point energy unless they say so. The slab is Mo30Si24, with its lowest 21 atoms held, in a cell of 1.01 nm² by 22.5 Å, with a dipole correction. Its k-mesh is 2×2 shifted for structures and 3×3 for energies, which are extrapolated from a Gaussian smearing of 0.2 eV. Each energy had a search for lower electronic states. rev-vdW-DF2's also tested for a magnet, and the other methods have spin only where it found one. Wavenumbers are with the slab held still, so by the reduced mass the stretch of a bond to one of its atoms is too low, by up to about half where that atom is much the lighter. Reactants and products are each at their lowest found, and apart, from runs that aren't among those timed here. Atoms count as bonded within 1.22 times the sum of their covalent radii plus 0.1 Å, and hollows of different stacking aren't told apart.", "search": "The learned potential PET-MAD began 18 scans and 40 guesses with the bonds half made, and refined the lowest, which it also tried at 24 other places. Another learned potential climbed from 32 copies of the lowest tops. DFT tried 3 of the lowest paths, and a lower one may exist. Moves between sites and conformers are taken to be faster than the step. One calculator jumped between all these structures, which is the likely cause of any warning on its trajectory's energy.", "known_errors": ["Against 15 barriers of small molecules on Ru, Rh, Ir and NiAl, derived from measurements (three are those of functionals that match molecular beams, one of them RPBE), the mean absolute error was 0.41 eV (46% of the mean size) in rev-vdW-DF2, 0.50 (55%) in r²SCAN+rVV10, 0.35 (39%) in optB88-vdW and 0.16 (18%) in RPBE. On average rev-vdW-DF2 put the 7 from the gas 0.56 eV (77%) too low, the 5 splittings on the surface 0.29 eV (31%) too low and the 3 recombinations 0.28 eV (22%) too high. In rev-vdW-DF2, 29 differences between them of over 0.2 eV (0.87 on average) were 58% off, and 86% had the right sign. So rev-vdW-DF2 missed our pass mark (0.2 eV and 25%, with differences under 50% off and 85% right in sign). RPBE met it. Trends between faces are barely tested. No measured case had a halogen, a precursor or a large ligand, or was on Mo or a silicide.", "A random 162 steps were searched again on PET-MAD alone, about three times as hard and from another seed. In rev-vdW-DF2 its top was over 0.1 eV lower (about 14% of a typical barrier) in 24, and that much higher in 11. Only 10 of the lower ones were converged saddles that lead to the products, and those were at most 0.5 eV lower.", "As a test of the program alone, VASP made r²SCAN+rVV10 single points on the same structures for 1099 steps of smaller fragments without spin. Its barriers differed from our DFT code's by a mean 0.004 eV (0.6% of their mean size), and by at most 0.03."], "outcome": "The top is a saddle that was converged on DFT's forces, with a negative curvature along its mode. DFT relaxations from its two sides gave the structures before and after it. Those could stop at 0.05 eV/Å, so either may be a shelf and no true minimum.", "top_above_the_reactants_eV": {"rev-vdW-DF2": 0.07, "r²SCAN+rVV10": 0.12, "optB88-vdW": 0.09, "RPBE": 0.03, "range": "0.09 eV, of values near zero (0.05 eV without RPBE)"}, "reaction_energy_eV": {"rev-vdW-DF2": -0.94, "r²SCAN+rVV10": -1.14, "optB88-vdW": -0.99, "RPBE": -1.32, "range": "0.38 eV, 35% of their mean size (0.20 eV without RPBE)", "signs": "agree"}, "rates": {"about": "By transition-state theory, at kT/h over the highest in free energy of the top and the two sides, with no tunnelling, diffusion or count of equivalent paths. Where two fragments meet, a constant is per site, and is to be multiplied by both coverages. The adsorbate's atoms vibrate harmonically on a rigid slab, with imaginary modes and those under 50 cm⁻¹ raised to that, which understates the entropy of what is loosely bound.", "°C": [200, 300, 400], "forward": {"rev-vdW-DF2_zero_point_change_to_the_top_eV": -0.01, "rev-vdW-DF2_prefactor_over_the_top_at_300_°C_per_s": "3.7e+12", "log10_rate_constant_per_s": {"rev-vdW-DF2": [11.9, 12.0, 12.1], "r²SCAN+rVV10": [11.4, 11.6, 11.7], "optB88-vdW": [11.7, 11.9, 12.0], "RPBE": [12.3, 12.4, 12.4], "range": [0.9, 0.8, 0.7], "range_without_RPBE": [0.5, 0.4, 0.4]}}, "backward": {"rev-vdW-DF2_zero_point_change_to_the_top_eV": -0.03, "rev-vdW-DF2_prefactor_over_the_top_at_300_°C_per_s": "4.6e+12", "log10_rate_constant_per_s": {"rev-vdW-DF2": [2.2, 4.0, 5.3], "r²SCAN+rVV10": [-0.5, 1.8, 3.5], "optB88-vdW": [1.4, 3.4, 4.8], "RPBE": [-1.5, 1.0, 2.8], "range": [3.7, 3.0, 2.5], "range_without_RPBE": [2.7, 2.2, 1.8]}}}, "in_rev-vdW-DF2": {"apart": {"SiFI2*": "Si to 1 Si; I to 2 Mo (×2)", "SiFI*": "Si to 2 Mo", "I*": "I to 2 Mo"}, "along_the_path": {"before": {"eV_against_the_top_on_the_structures_mesh": -0.05, "parting_Si2–I3_Å": 2.91, "bonded": "Si to 1 Si; I to 2 Mo (×2)"}, "top": {"eV_against_the_top_on_the_structures_mesh": 0.0, "parting_Si2–I3_Å": 3.1, "bonded": "Si to 1 Si; I to 2 Mo (×2)"}, "after": {"eV_against_the_top_on_the_structures_mesh": -0.79, "parting_Si2–I3_Å": 3.56, "bonded": "Si to 3 Mo and 3 Si; I to 2 Mo (×2)"}}, "at_the_top": {"bonds_to_the_slab_Å": {"Si2–Si(s)": [2.5], "I3–Mo(s)": [2.83, 2.84], "I4–Mo(s)": [2.83, 2.84]}, "own_bonds_Å": {"F1–Si2": 1.65, "Si2–I3": 3.1, "Si2–I4": 3.05}, "bader_charge_e": -0.5, "bader_charges_e": {"F1": -0.88, "Si2": 0.99, "I3": -0.31, "I4": -0.31}, "work_function_eV": {"clean": 4.92, "with_it": 4.74}, "d_band_centre_of_the_bonded_atoms_when_clean_eV": -0.32, "largest_move_of_a_slab_atom_Å": 0.17, "wavenumbers_cm-1": "57i 39 56 79 81 93 111 119 120 188 244 719", "structure_Å": "F1 0.00 0.00 2.50; Si2 0.90 0.93 1.49; I3 -1.80 2.46 1.51; I4 2.58 -1.61 1.52; Si(s) 0.38 0.40 -0.89; Mo(s) -0.52 3.08 -0.93; Mo(s) -2.36 1.09 -0.92; Mo(s) 3.13 -0.30 -0.93; Mo(s) 1.28 -2.29 -0.91"}}, "notes": ["Past the top further bonds part, to give SiF* + 2 I*, so the path doesn't end at the equation's products, and any backward rate follows only from detailed balance."], "run_times": ["a search for a fragment's poses with the learned potential PET-MAD (58 atoms): 395 s on 16 vCPUs (AMD EPYC).", "a search for a step's saddles with the learned potential PET-MAD (58 atoms): 585 s on 16 vCPUs (Intel Xeon).", "rev-vdW-DF2 search for a saddle and its ends in our DFT code, with the learned potential PET-MAD choosing the steps, 2 runs (58 atoms): 360 to 399 s each on 16 vCPUs (AMD EPYC, Intel Xeon).", "rev-vdW-DF2 relaxation of a slab in our DFT code (54 atoms): 20 s on 16 vCPUs (AMD EPYC).", "rev-vdW-DF2 single point on a slab in our DFT code, with a search for lower electronic states, 3 runs (54 to 58 atoms): 14 to 549 s each on 16 vCPUs (AMD EPYC, Intel Xeon).", "r²SCAN+rVV10 single point on a slab in our DFT code, with a search for lower electronic states, 2 runs (54 to 58 atoms): 102 to 105 s each on 16 vCPUs (AMD EPYC, Intel Xeon).", "optB88-vdW single point on a slab in our DFT code, with a search for lower electronic states, 2 runs (54 to 58 atoms): 19 to 66 s each on 16 vCPUs (AMD EPYC, Intel Xeon).", "RPBE single point on a slab in our DFT code, with a search for lower electronic states, 2 runs (54 to 58 atoms): 16 to 48 s each on 16 vCPUs (AMD EPYC).", "searches for saddles and their ends with a learned potential, and not DFT (58 atoms): 19 s on one shared H100.", "rev-vdW-DF2 force constants of an adsorbate by finite differences in our DFT code (58 atoms): 428 s on 16 vCPUs (Intel Xeon)."]}